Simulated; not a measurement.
{"formula": "Pd3Ag", "space_group": "Cmmm", "property": "relaxed structure and formation energy", "method": {"name": "r²SCAN", "program": "dft", "known_error": "On alloys and other crystals with few anions or none in our tests, it missed measured formation enthalpies by 0.05 eV per atom and volumes by 1.5% on average. Its competing phases and elements may have used one too. Put on one zero, their energies agreed within 0.13 meV per atom in nine of ten, but about one magnetic run in fifty ended in another state."}, "notes": ["A learned potential took the relaxation's first steps, and DFT finished it. No distortion of lower symmetry was looked for, except any that an order of spins or orbitals brings, so the crystal may be unstable against one.", "The hull is built from a list of measured and predicted phases of these elements, in the same method. Most of those were relaxed by a learned potential and then loosely by DFT, which in a few left the potential's cell as it was.", "In our tests the cohesive energies of 22 transition metals missed by 0.4 eV per atom on average, and a compound carries its elements' errors in proportion.", "The states at the Fermi level are averaged over about 0.1 eV.", "A label such as Pd1 counts that element's sites, in the structure's order.", "The formation energy is relative to fcc Pd (ferromagnetic in r²SCAN, unlike the real metal; the moments lower it by about 10 meV per atom) and fcc Ag."], "caution": "Some of these results are doubtful; see the notes after them.", "values": {"formation_energy_eV_per_atom": -0.033, "energy_above_hull_meV_per_atom": 5, "cohesive_energy_eV_per_atom": 3.83, "band_gap_eV": 0.0, "states_at_fermi_level_per_eV_per_atom": 0.98, "unenhanced_sommerfeld_coefficient_mJ_per_K2_per_mol_of_atoms": 2.31, "density_g_per_cm3": 11.48, "volume_Å3_per_atom": 15.44, "magnetic_order": "ferromagnetic", "kind_of_order_is_decided_in_this_method": false, "net_moment_μB_per_formula_unit": 0.5, "dimensions_of_bonding": 3, "is_polar": false, "nearest_neighbours_Å": {"Ag–Ag": 2.77, "Pd–Pd": 2.77}, "neighbours": {"Pd1": "10 Pd (2 at 2.77 and 8 at 2.81 Å) and 2 Ag at 2.78 Å [cuboctahedron]", "Pd2": "8 Pd (2 at 2.77, 2 at 2.78 and 4 at 2.81 Å) and 4 Ag at 2.81 Å [cuboctahedron]", "Ag": "2 Ag at 2.77 Å and 10 Pd (2 at 2.78 and 8 at 2.81 Å) [cuboctahedron]"}, "lowest_mixture_of_other_formulas": [{"formula": "PdAg", "space_group": "R-3m", "share_of_atoms": 0.5, "formation_energy_eV_per_atom": -0.076, "structure_is_from": "the Materials Project"}, {"formula": "Pd", "share_of_atoms": 0.5}], "energy_above_that_mixture_meV_per_atom": 5}, "structure": {"cell": {"a": 5.553, "b": 8.033, "c": 2.77}, "sites": [["Pd", "2a", 0, 0, 0], ["Pd", "4f", 0.25, 0.25, 0.5], ["Ag", "2b", 0.5, 0, 0]], "relaxed_in": "r²SCAN", "before_relaxation": {"source": "a calculated one, made by putting other elements into a structure from the Materials Project or the Crystallography Open Database and relaxing it with the learned potential PET-OMat", "space_group": "Cmmm", "cell": {"a": 5.614, "b": 8.003, "c": 2.821}, "sites": [["Pd", "2a", 0, 0, 0], ["Pd", "4f", 0.25, 0.25, 0.5], ["Ag", "2b", 0.5, 0, 0]]}}, "notes_on_the_results": {"notes": ["Another structure of this formula, one built by analogy with a form of Pd₃Au, in space group Pm-3m, lies 5 meV per atom above the crystal, which counts as a tie, and has nearly the same volume.", "The magnetic order is undecided, since the lowest states are too close to rank with confidence. DFT often gives a metal weak moments that the real one lacks, so this one's may not be real."]}, "run_times": {"relaxation_and_ground_state": ["The learned potential PET-MAD, first guess at the structure, which DFT may not use (4 atoms): 10 s on 4 vCPUs (AMD EPYC).", "r²SCAN single point, 7 runs: from 5 s (4 atoms, 128 k-points, spin-polarised) to 32 s (8 atoms, 384 k-points, spin-polarised, light settings) on 4 vCPUs (AMD EPYC), summing to 98 s.", "r²SCAN single point, 2 runs (8 atoms, 384 k-points, spin-polarised, light settings): 16 to 17 s each on 16 vCPUs (AMD EPYC).", "r²SCAN relaxation, 3 runs (4 atoms): from 8 s (600 k-points, spin-polarised, 5 steps) to 20 s (3,456 k-points, spin-polarised, 5 steps) on 16 vCPUs (AMD EPYC), summing to 41 s.", "r²SCAN single point with band energies (4 atoms, 3,456 k-points, bands at 501 k-points, spin-polarised): 18 s on 16 vCPUs (AMD EPYC).", "Together these used 32 vCPU-minutes."]}}